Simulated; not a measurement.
{"formula": "CaMgSi2O6", "space_group": "C2/c", "property": "self-trapping of a carrier as a small polaron", "of": {"carrier": "electron"}, "method": {"name": "r²SCAN supercell at one k-point, searched from several distortions in PBEsol, with the carrier's self-interaction avoided by taking its energy from an orbital of the distorted, neutral cell and its forces from a run with a twentieth of it", "program": "VASP 6.6.1, with our DFT code for the permittivities", "known_error": "In 34 cases in oxides and halides, of which only three were free holes, it agreed with measurement on whether a carrier traps itself."}, "notes": ["A starting distortion around a single atom was calculated for Ca, and for no other element.", "Only a few of the crystal's bonds and sites were distorted, so a trap elsewhere isn't ruled out.", "The remaining notes are on the crystal's structure and ground state.", "The gap in r²SCAN is typically 20 to 30% too narrow, by our tests."], "caution": "The crystal's structure or ground state is in some doubt; see the notes after the results.", "structure": {"cell": {"a": 9.759, "b": 8.907, "c": 5.26, "beta": 105.98}, "sites": [["Ca", "4e", 0, 0.1993, 0.25], ["Mg", "4e", 0, 0.5913, 0.25], ["Si", "8f", 0.2136, 0.0935, 0.7691], ["O", "8f", 0.1157, 0.4123, 0.1425], ["O", "8f", 0.1382, 0.2505, 0.6798], ["O", "8f", 0.1494, 0.0174, 0.0028]], "relaxed_in": "r²SCAN", "starting_structure": "a measured one from the Crystallography Open Database"}, "values": {"trapping_energy_eV": 0.0}, "ground_state": {"method": "r²SCAN", "program": "our DFT code", "energy_above_hull_meV_per_atom": 0, "magnetic_order": "none"}, "notes_on_the_results": {"notes": ["The supercell has 80 atoms, and its images lie 9.8 Å apart. In that cell, at one mean-value k-point, away from Γ, VASP relaxed one starting distortion with PBEsol, in which it never bound the electron, and then that one with r²SCAN. In r²SCAN, at that k-point, the undistorted cell's lowest empty orbital is 62% on O, 22% on Ca, 11% on Si and 6% on Mg, counting only what lies within spheres about the atoms, which would miss much of it if it is s-like.", "No self-trapped electron was found. From the likeliest starting structure it spread too far to count as localised in both functionals, even when the forces that it exerts on the atoms were artificially increased. So the trapping energy is given as 0. A large polaron, wider than the cell, isn't ruled out.", "The remaining notes are on the crystal's structure and ground state.", "Learned potentials relaxed some other structures of this formula and put them higher, and DFT didn't calculate them, so one may still be lower."]}, "run_times": {"this_property": ["Our DFT code, r²SCAN single point (20 atoms, 45 k-points): 6 s on 4 vCPUs (AMD EPYC).", "Our DFT code, r²SCAN DFPT Γ-point phonons, permittivity and Born charges with their ground state (20 atoms, 45 k-points, further k-points of its own for the field's response): 82 s on 16 vCPUs (Intel Xeon).", "pydefect, finite-size charge corrections, 2 runs: 3 s each on 4 vCPUs (AMD EPYC)."]}}